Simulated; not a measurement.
{"formula": "Sr2YIrO6", "space_group": "P2_1/c", "property": "surface energy and work function", "of": {"face": "(0 0 1)", "terminations": ["O, with 2 Sr at 0.13 Å beneath it as cut", "2 O, with YIr at 0.30 Å beneath it as cut"]}, "method": {"name": "r²SCAN on a slab", "program": "dft", "known_error": "In our r²SCAN tests on four faces of Fe and Ni, work functions were 0.25 to 1.0 eV too low, and Fe's mean surface energy matched measurement; other magnets' are untested."}, "notes": ["The slab was started in the crystal's magnetic order, and no other was tried at the face.", "The surface stress is rough: in our test on one face of a metal, it went from 0.8 to 1.9 N/m with the mesh and the thickness.", "The moments are sizes, for each element's outermost atoms, however deep those lie. Each is within a sphere whose radius is about 0.4 of its atom's shortest bond, so a change in that bond at the face changes the value by that alone.", "The cut breaks 17.9 Sr–O (2.56 to 2.90 Å), 3.0 Ir–O (1.96 Å) and 3.0 Y–O (2.21 Å) bonds per nm², for the two new faces together.", "The slab's two sides differ, so its energy and stress are their means, and any pair of numbers is in the order of the terminations.", "The slab is bare and stoichiometric. A learned potential (PET-OMat) chose its cut and starting positions, from which r²SCAN relaxed it, with its middle held. A reconstruction may have been missed, and no other thickness was tried.", "The values leave out spin–orbit coupling.", "The remaining notes are on the crystal's structure and ground state.", "Without a U, r²SCAN can turn an insulating oxide or halide with moments into a metal.", "The magnetic orders were compared without spin–orbit coupling, which is strong on Ir, and can change which is lowest.", "r²SCAN can give a metal moments that are too large, or that the real one lacks, and can choose the wrong order."], "caution": "The crystal's structure or ground state is in some doubt; see the notes after the results.", "structure": {"cell": {"a": 5.783, "b": 5.803, "c": 9.982, "beta": 124.95}, "sites": [["Sr", "4e", 0.2588, 0.0331, 0.7515], ["Y", "2a", 0, 0, 0], ["Ir", "2d", 0.5, 0, 0.5], ["O", "4e", 0.1959, 0.0145, 0.2657], ["O", "4e", 0.2674, 0.701, 0.0359], ["O", "4e", 0.3391, 0.2294, 0.0379]], "relaxed_in": "r²SCAN", "starting_structure": "a calculated one from the Materials Project", "slab": {"atoms": 40, "thickness_A": 16.4, "surface_cell": {"a": 5.78, "b": 5.8, "gamma": 90.0}}}, "values": {"mean_surface_energy_J_per_m2": 1.23, "work_function_eV": [2.81, 3.74], "mean_tensile_surface_stress_averaged_over_directions_N_per_m": 0.3, "outer_atoms_move_out_from_slab_middle_A": [{"O": -0.01}, {"O": {"least": -0.34, "greatest": -0.06}}], "moment_within_spheres_of_topmost_atoms_μB": [{"Ir": 0.84}, {"Ir": 0.73}], "their_moment_within_spheres_in_the_crystal_μB": [{"Ir": 0.86}, {"Ir": 0.86}]}, "ground_state": {"method": "r²SCAN", "program": "dft", "energy_above_hull_meV_per_atom": 0, "magnetic_order": "ferromagnetic"}, "notes_on_the_results": {"notes": ["The remaining notes are on the crystal's structure and ground state.", "The gap depends on the magnetic order: on the k-points of the final runs in r²SCAN, an order with opposed spins at +11.5 meV per Ir has a gap of about 0.3 eV, where the given order has none.", "Spin–orbit coupling takes the ground state's density of states at the Fermi level from 0.32 to 0.23 per eV per atom.", "By the formula's charges, its Ir has four 5d electrons, and in an octahedron spin–orbit coupling usually leaves such an ion with no moment (J = 0). So the real crystal may well have no moments on Ir, and no order of them. In our tests K₂OsBr₆ and Ba₂YIrO₆ kept their moments even with the coupling, though both are really non-magnetic (Warzanowski et al., doi:10.1103/PhysRevB.108.125120, 2023; and Hammerath et al., arXiv:1707.06027, 2017)."]}, "run_times": {"this_property": ["The learned potential PET-OMat, first guess at the structure, which DFT may not use (20 atoms): 11 s on 4 vCPUs (AMD EPYC).", "The learned potential PET-OMat, screening and relaxations of candidate slabs, 3 runs (at most 96 atoms): from 95 s (1 face) to 5.9 min (14 faces) on 16 vCPUs, summing to 9.1 min.", "r²SCAN relaxation in a fixed cell, 3 runs (40 atoms, spin-polarised, cell with vacuum): from 3.5 min (35 k-points, 7 steps) to 5.8 min (35 k-points, 8 steps) on 16 vCPUs (AMD EPYC), summing to 14 min.", "r²SCAN single point, 5 runs (spin-polarised): from 65 s (20 atoms, 840 k-points) to 6.1 min (40 atoms, 70 k-points, cell with vacuum) on 16 vCPUs (AMD EPYC), summing to 17 min.", "r²SCAN single point (20 atoms, 840 k-points, spin-polarised): 5 s on one H100 GPU.", "r²SCAN single point with band energies (40 atoms, 70 k-points, bands at 29 k-points, spin-polarised, cell with vacuum): 6.9 min on 16 vCPUs (AMD EPYC).", "Together these used 13 vCPU-hours and 5 s of an H100.", "These runs were for 3 cuts of its faces together."]}}